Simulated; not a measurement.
{"film": "amorphous In–Ga–Zn oxide (In:Ga:Zn = 2:1:1)", "defect": "one H in an oxygen vacancy", "method": "Plane-wave PAW DFT in VASP 6.6.1, with the potentials In_d, Ga_d_GW, Zn, O and H, at 450 eV, in a periodic amorphous cell of about 72 metal atoms, made self-consistent at the one k-point (¼, ¼, ¼). Each run begins with a rough one in PBEsol, which in a charged cell gives a BRMIX warning, as it starts from neutral atoms. Every run is a single point at a structure that r²SCAN relaxed in our DFT code, in a cell that a learned potential had quenched. A defect's structure is a minimum from a search about one site. It needn't be the lowest there, nor its charge the stable one. The cell has one defect for about 100 O, and a uniform background cancels any charge. Its O are matched to the perfect film's by the least movement, which also names any vacant site, and a distance from the defect is from the nearest of that site and its H. r²SCAN and LAK are meta-GGAs, and HSE06 is a screened hybrid. A hyperfine coupling, as ESR or ENDOR sees it, is between the cell's one unpaired electron and a nucleus, with the atoms at rest, scalar relativity and no spin–orbit coupling. It has an isotropic (Fermi contact) part and a dipolar one, and its principal values include both. The core's polarisation is included for O, and left out for the metals. The nuclear g-factors are 5.586 for ¹H, −0.758 for ¹⁷O, 1.231 for ¹¹⁵In, 1.344 for ⁶⁹Ga and 0.350 for ⁶⁷Zn, from PySCF's table. An atom's spin is that within its own sphere, so the atoms' spins add up to less than one, and H's small sphere holds only about 37% of a neutral H atom's. The spread is the share of the atoms over which the spin lies, by the participation ratio of their spins' sizes. The pattern's standard deviation is that in field of all the ESR lines together, resolved splittings included, from the couplings of all the cell's In, Ga and H, taken as those isotopes, over all directions, at a g of 2 and in a much greater field. It isn't one line's width, and where one nucleus gives most of it, ESR may see separate lines. In, Ga and Zn count as bonded to O within 2.65, 2.35 and 2.5 Å, and to H within 2.45, 2.2 and 2.25, and H to O within 1.3.", "film's_making": "The film is modelled by 8 cubic, periodic and stoichiometric cells of 171 atoms, with no surface and no hydrogen of their own. A learned potential cooled each from a melt, at 10 K/ps from 1,900 to 700 K, at no pressure. r²SCAN relaxed the cells to zero pressure, though a cube keeps a shear stress of about 1 GPa, and aged them: it put a vacancy (neutral, and +2) or a proton at each O, or a hydride beside each metal atom, relaxed, undid that and relaxed again, and kept any form that was over 0.04 eV lower with no O–O or metal–metal bond. A wider search can still find lower ones. A sputtered or ALD film isn't made so, and its structure may differ.", "known_errors": "Such a form is almost never the stable one, and many sites have none. Of about 2,100, 99% lay over the mean of the two neighbouring charges in HSE06, and a neutral H atom by 1.7 to 3.2 eV. In eight small radicals in r²SCAN, each element's largest principal values were on average within 3% of those of PySCF with all electrons. In another, whose spin lies in a p orbital of O, r²SCAN's isotropic part there was 50% too large, and HSE06's 4%. At a Zn with spin in its d shell, the core's term that is left out can exceed the isotropic coupling. In six defects' cells in r²SCAN, four k-points moved the largest isotropic coupling by at most 3%, though in three the gap closed, so a larger cell, which wasn't tried, might not hold the electron so. LAK's and HSE06's values are at r²SCAN's structure, and would differ at their own. No second code has repeated a film.", "lab_check": "Against the largest principal values at ten nuclei, of interstitial Zn in ZnSe, H in CaF₂, muonium in MgO and the radicals ZnH, GaO and InO, HSE06's median miss was 5%, with eight within 30%, which passes our bars of 15% and three quarters. r²SCAN's was 5%, and LAK's 6%. But the only Ga and In among them, in GaO and InO, were 46 and 68% too small in HSE06, 30 and 44% in r²SCAN, and 10 and 12% in LAK. We found no measured coupling of a vacancy, or in a film.", "series": "Hyperfine couplings: single H atoms in oxygen vacancies in amorphous In–Ga–Zn oxide (In:Ga:Zn = 2:1:1)", "cell": {"name": "cell 6, site 99", "atoms_with_no_defect": "In36 Ga18 Zn18 O99", "side_Å": 13.0, "film's_density_g/cm³": 6.1}, "charge": "0", "hydrogen_is": "H on metal", "metals_about_the_vacant_site_in_the_perfect_film": "In2Ga", "atoms_within_4_Å_of_the_defect_or_described_below,_by_their_numbers_in_this_cell,_xyz_in_Å": "the vacant site: -0.19 -0.85 -0.49; H 170: 0.00 0.00 0.00; In 33: 1.23 -1.44 0.25; Ga 36: -1.56 0.55 -0.52; In 8: -1.18 -2.33 -1.71; O 153: -2.46 -0.64 -1.59; O 122: -0.86 2.03 -1.34; O 144: -2.30 0.76 1.10; Zn 58: 0.63 2.86 -0.22; O 117: -0.37 -0.92 -3.43; O 83: 3.08 -0.48 0.61; O 124: 0.67 -3.40 -2.27; O 94: 2.21 2.20 -1.08; O 155: -1.46 -2.32 2.24; O 113: 0.37 2.91 1.69; O 163: 2.68 -2.76 -0.46; O 160: 1.60 -2.22 2.24; O 84: -0.52 -0.35 3.50; O 95: 2.54 -0.27 -2.82; In 22: 0.52 1.49 3.34; O 105: -2.67 -3.65 -0.89; In 30: -2.63 -0.60 2.74; In 21: 1.61 -1.91 -3.74; O 151: 2.46 1.00 2.81; In 20: -0.50 -4.75 -3.57", "about_this_form": ["In r²SCAN this form's highest filled level lies over the conduction edge or within 0.3 eV of it, so in a larger cell the band may take its electrons."], "electrons": "one more than O²⁻, OH⁻, H⁻ and H₂ need", "spin's_spread": {"r²SCAN": 0.055, "LAK": 0.055, "HSE06": 0.05}, "atom_with_the_most_spin_in_its_sphere": {"r²SCAN": "In 33", "LAK": "In 33", "HSE06": "In 33"}, "nuclei,_which_are_any_H_and_the_atoms_with_the_most_spin_or_contact_density": [{"nucleus": "¹H of atom 170", "neighbours_(and_how_many_O_each_metal_has)": "Ga at 1.73 Å (3 O), In at 1.91 Å (3 O); nearest O at 2.58 and 2.66 Å", "spin_in_s,_p_and_d": {"r²SCAN": "0.057 0.002 0.000", "LAK": "0.056 0.002 0.000", "HSE06": "0.055 0.002 0.000"}, "isotropic_coupling_MHz": {"r²SCAN": 227, "LAK": 220, "HSE06": 213}, "principal_values_MHz": {"r²SCAN": [222, 226, 235], "LAK": [214, 218, 227], "HSE06": [207, 212, 220]}}, {"nucleus": "¹¹⁵In of atom 33", "neighbours": "O at 2.09, 2.12 and 2.17 Å; H at 1.91 Å; nearest metal Ga at 3.17 Å", "from_the_defect_Å": 1.71, "in_the_perfect_film": "O at 2.05, 2.07, 2.14, 2.14 and 2.26 Å; nearest metal Ga at 3.17 Å", "moved_from_there_Å": 1.52, "spin_in_s,_p_and_d": {"r²SCAN": "0.072 0.049 0.011", "LAK": "0.075 0.054 0.009", "HSE06": "0.083 0.050 0.012"}, "isotropic_coupling_MHz": {"r²SCAN": 2303, "LAK": 2306, "HSE06": 2404}, "principal_values_MHz": {"r²SCAN": [2239, 2245, 2425], "LAK": [2233, 2244, 2442], "HSE06": [2336, 2342, 2535]}}, {"nucleus": "¹¹⁵In of atom 8", "neighbours": "O at 2.12, 2.15, 2.19, 2.21 and 2.38 Å; nearest metal In at 3.13 Å", "from_the_defect_Å": 2.16, "in_the_perfect_film": "O at 2.14, 2.14, 2.16, 2.20, 2.21 and 2.34 Å; nearest metal Ga at 2.92 Å", "moved_from_there_Å": 0.11, "spin_in_s,_p_and_d": {"r²SCAN": "0.063 0.045 0.009", "LAK": "0.064 0.050 0.007", "HSE06": "0.070 0.045 0.009"}, "isotropic_coupling_MHz": {"r²SCAN": 1935, "LAK": 1848, "HSE06": 1958}, "principal_values_MHz": {"r²SCAN": [1883, 1884, 2038], "LAK": [1790, 1791, 1963], "HSE06": [1903, 1904, 2067]}}, {"nucleus": "¹⁷O of atom 124", "neighbours_(and_how_many_O_each_metal_has)": "Ga at 1.91 Å (4 O), In at 2.21 Å (5 O), In at 2.22 Å (6 O), In at 2.29 Å (6 O)", "from_the_defect_Å": 3.23, "in_the_perfect_film": "Ga at 2.00 Å (4 O), In at 2.20 Å (6 O), In at 2.21 Å (6 O), In at 2.26 Å (6 O)", "moved_from_there_Å": 0.07, "spin_in_s,_p_and_d": {"r²SCAN": "0.008 0.066 0.000", "LAK": "0.008 0.070 0.000", "HSE06": "0.009 0.065 0.000"}, "isotropic_coupling_MHz": {"r²SCAN": -73, "LAK": -75, "HSE06": -75}, "principal_values_MHz": {"r²SCAN": [-60, -60, -99], "LAK": [-62, -62, -101], "HSE06": [-62, -62, -101]}}, {"nucleus": "¹⁷O of atom 163", "neighbours_(and_how_many_O_each_metal_has)": "Ga at 1.84 Å (4 O), Ga at 1.92 Å (5 O), In at 2.09 Å (3 O)", "from_the_defect_Å": 3.46, "in_the_perfect_film": "Ga at 1.85 Å (4 O), Ga at 1.91 Å (5 O), In at 2.14 Å (5 O)", "moved_from_there_Å": 0.49, "spin_in_s,_p_and_d": {"r²SCAN": "0.004 0.047 0.000", "LAK": "0.004 0.048 0.000", "HSE06": "0.005 0.047 0.000"}, "isotropic_coupling_MHz": {"r²SCAN": -38.0, "LAK": -38.6, "HSE06": -38.9}, "principal_values_MHz": {"r²SCAN": [-28.5, -28.6, -56.9], "LAK": [-29.5, -29.8, -56.6], "HSE06": [-29.3, -29.4, -58.1]}}, {"nucleus": "⁶⁹Ga of atom 36", "neighbours": "O at 1.79, 1.82 and 1.84 Å; H at 1.73 Å; nearest metal Zn at 3.15 Å", "from_the_defect_Å": 1.73, "in_the_perfect_film": "O at 1.81, 1.85, 1.86 and 1.87 Å; nearest metal In at 2.92 Å", "moved_from_there_Å": 0.18, "spin_in_s,_p_and_d": {"r²SCAN": "0.009 0.026 0.006", "LAK": "0.009 0.026 0.006", "HSE06": "0.009 0.027 0.006"}, "isotropic_coupling_MHz": {"r²SCAN": 164, "LAK": 150, "HSE06": 167}, "principal_values_MHz": {"r²SCAN": [144, 145, 202], "LAK": [131, 131, 188], "HSE06": [148, 149, 206]}}, {"nucleus": "¹¹⁵In of atom 20", "neighbours": "O at 2.08, 2.15, 2.18, 2.18, 2.22 and 2.30 Å; nearest metal Zn at 2.93 Å", "from_the_defect_Å": 4.99, "in_the_perfect_film": "O at 2.10, 2.15, 2.17, 2.17, 2.21 and 2.31 Å; nearest metal Zn at 2.91 Å", "moved_from_there_Å": 0.07, "spin_in_s,_p_and_d": {"r²SCAN": "0.001 0.000 0.000", "LAK": "0.001 0.000 0.000", "HSE06": "0.001 0.000 0.000"}, "isotropic_coupling_MHz": {"r²SCAN": 25.7, "LAK": 17.8, "HSE06": 20.0}, "principal_values_MHz": {"r²SCAN": [24.5, 24.7, 27.8], "LAK": [16.6, 16.9, 20.0], "HSE06": [18.8, 19.0, 22.2]}}], "ESR_pattern's_standard_deviation_mT": {"whole": {"r²SCAN": 309.0, "LAK": 303.6, "HSE06": 318.5}, "without_the_nucleus_that_adds_most": {"r²SCAN": 198.9, "LAK": 190.0, "HSE06": 201.3}}, "run_times": ["r²SCAN single point with spin, and hyperfine couplings, in VASP (171 atoms): 1,776 s on 16 vCPUs (AMD EPYC).", "LAK single point with spin, and hyperfine couplings, in VASP (171 atoms): 3,010 s on 16 vCPUs (AMD EPYC).", "HSE06 single point with spin, and hyperfine couplings, in VASP (171 atoms): 5,278 s on 32 vCPUs (AMD EPYC)."]}